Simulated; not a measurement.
{"material": "amorphous Nb₅₅Si₄₅ oxide", "family": "optical oxide films and glasses", "design": {"base": "Nb", "second": "Si", "second_percent": 45, "third": null, "third_percent": 0, "fourth": null, "fourth_percent": 0}, "nominal_atomic_percent": {"Nb": 16.79, "O": 69.47, "Si": 13.74}, "method": "One cell of this glass, which learned potentials quenched from the melt and DFT then relaxed. One cell's values scatter about the glass's. Springs kept the hot anions from pairing. So fast a quench leaves more disorder than a real glass has, and the composition may really crystallise or unmix. VASP then calculated the cells in r²SCAN+rVV10 at one k-point, without spin. A cell counts as relaxed if no force is over 0.15 eV/Å. A learned potential proposes how the ions follow a strain or a field, and directions in which it slides are pinned. That can leave one cell's modulus a fifth too high. The moduli are Voigt's averages, an upper bound. Neighbours are counted within 1.32 times the cation's usual distance to its three nearest anions, and their means are over the cations. The mean bond length averages each kind of bond's median. The formation energy is from the elements' crystals and molecules, whose runs had their own cutoff and k-meshes, with no correction. The electrons' responses are plain r²SCAN's. The spectrum is of independent electrons on a finer mesh, with the empty bands raised by HSE06's shift. Tauc's line is fitted where α is 30,000 to 200,000 per cm, and no gap is given where it ends well below the cells' lowest transitions. The index is at 633 nm, from ε∞ in a finite field, with that spectrum's dispersion.", "check_against_measurements": {"summary": "Against measurements on dense films and bulk glasses of oxides and oxynitrides, this method's mean error, and its root-mean-square error in a change, were: density 1% low and 5% (45 cases); Young's modulus 18% low and 21% (29 cases); index 1% high and 3% (34 cases); dielectric constant κ 3% low and 37% (76 cases); Tauc gap 13% low and 23% (31 cases, and 1 with no value). Over amorphous materials of all sorts, they were 1% high and 2% for 50 bond lengths, and 1% high and 13% for 53 coordination numbers. No formation energy or thermal conductivity was compared.", "properties": {"density": {"bar": "met", "least_change_taken_as_resolved": "12%"}, "Young's modulus": {"bar": "missed, with an error in a change of 21% (23% among films), against a bar of 11% and 64% for predicting no change", "least_change_taken_as_resolved": "26%"}, "refractive index": {"bar": "missed, with an error in a change of 4.1% among films, against a bar of 3.5% and 19% for predicting no change", "least_change_taken_as_resolved": "7%"}, "dielectric constant κ": {"bar": "missed, with an error in a change of 37% (45% among films), against a bar of 15% and 90% for predicting no change", "least_change_taken_as_resolved": "57%"}, "Tauc gap": {"bar": "missed, with an error in a change of 23%, against a bar of 9% and 39% for predicting no change", "least_change_taken_as_resolved": "26%"}, "mean bond length": {"bar": "missed, with an error in a change of 2.7% among films, against a bar of 2% and 22% for predicting no change", "least_change_taken_as_resolved": "4%"}, "mean coordination number": {"bar": "missed, with an error in a change of 13% (15% among films), against a bar of 10% and 69% for predicting no change", "least_change_taken_as_resolved": "17%"}}}, "atoms_in_the_cell": {"Nb": 16, "O": 68, "Si": 14}, "density_g_per_cm3": 2.991, "youngs_modulus_gpa": 52.249, "mean_coordination": 4.667, "mean_bond_length_angstrom": 1.809, "formation_energy_ev_per_atom": -2.864, "bulk_modulus_gpa": 32.625, "shear_modulus_gpa": 21.186, "failures": [], "structure_from_the_learned_potential": {"cubic_cell_side_angstrom": 11.793, "positions_angstrom": {"Nb": [[6.267, 6.999, 10.48], [2.566, 7.017, 6.054], [4.747, 3.949, 10.533], [1.022, 0.406, 1.602], [8.251, 4.628, 9.45], [1.705, 3.926, 0.998], [0.828, 6.582, 8.648], [6.751, 1.89, 7.368], [7.364, 5.976, 2.362], [1.693, 3.678, 8.395], [0.497, 0.46, 9.82], [4.0, 6.086, 1.151], [10.037, 0.291, 2.58], [8.478, 3.819, 4.868], [10.592, 4.942, 6.571], [5.829, 9.09, 1.978]], "O": [[2.181, 5.91, 1.048], [2.385, 11.282, 0.661], [5.845, 8.016, 8.916], [3.775, 3.539, 9.14], [8.912, 0.427, 1.079], [1.467, 2.05, 9.36], [4.336, 5.137, 2.788], [4.783, 10.326, 1.013], [5.358, 9.307, 6.446], [0.052, 4.665, 5.185], [9.204, 5.532, 5.359], [2.501, 3.042, 6.82], [8.966, 6.931, 1.876], [1.543, 8.057, 9.58], [5.452, 2.743, 3.179], [7.87, 0.771, 6.319], [6.237, 4.912, 9.736], [3.296, 9.418, 10.884], [1.922, 6.23, 4.384], [6.974, 11.736, 11.089], [1.549, 10.701, 9.37], [7.615, 2.93, 8.663], [4.964, 2.03, 6.74], [9.127, 11.431, 4.174], [6.36, 8.152, 0.066], [1.906, 2.112, 1.366], [11.271, 6.253, 3.213], [0.43, 3.859, 11.425], [3.585, 3.939, 0.318], [1.889, 5.56, 7.242], [6.52, 0.481, 4.147], [1.406, 7.985, 7.002], [10.75, 5.403, 0.828], [1.085, 4.247, 2.755], [8.578, 2.053, 3.911], [7.324, 10.244, 1.591], [9.663, 4.1, 10.602], [9.722, 3.19, 6.069], [6.356, 5.501, 0.922], [3.595, 9.324, 8.332], [11.69, 3.913, 7.945], [0.087, 0.552, 11.666], [4.514, 6.115, 11.023], [3.402, 8.387, 4.963], [4.253, 0.433, 2.878], [8.043, 6.447, 10.257], [1.82, 5.165, 9.58], [6.678, 4.868, 3.897], [4.202, 7.032, 7.124], [5.678, 2.321, 10.818], [6.103, 0.71, 8.758], [11.289, 1.592, 2.495], [11.323, 6.105, 10.082], [11.315, 10.883, 2.086], [6.429, 0.988, 1.554], [9.027, 4.69, 2.846], [3.663, 10.986, 5.152], [10.824, 0.43, 8.941], [7.079, 3.348, 5.995], [3.145, 1.729, 4.796], [11.127, 6.545, 7.426], [4.347, 0.065, 10.712], [5.358, 9.641, 3.711], [8.982, 5.145, 7.952], [6.628, 7.539, 2.923], [4.336, 4.066, 5.174], [4.277, 7.794, 1.666], [1.765, 11.788, 3.35]], "Si": [[0.68, 5.371, 3.874], [3.757, 2.718, 5.897], [5.666, 1.171, 2.946], [3.166, 0.293, 4.076], [5.169, 4.196, 3.798], [7.394, 11.692, 0.849], [3.702, 10.739, 11.704], [10.986, 4.926, 11.108], [8.027, 0.712, 4.697], [4.797, 8.422, 7.713], [2.469, 9.38, 9.485], [10.091, 5.814, 2.219], [5.775, 0.746, 10.339], [4.469, 9.579, 5.088]]}}, "structure_relaxed_by_dft": {"cubic_cell_side_angstrom": 11.811, "positions_angstrom": {"Nb": [[6.286, 7.011, 10.505], [2.566, 7.026, 6.062], [4.769, 3.965, 10.573], [1.018, 0.383, 1.604], [8.269, 4.644, 9.472], [1.707, 3.907, 1.006], [0.824, 6.578, 8.657], [6.749, 1.908, 7.378], [7.374, 5.964, 2.339], [1.714, 3.696, 8.418], [0.517, 0.471, 9.842], [3.961, 6.129, 1.146], [10.053, 0.27, 2.588], [8.476, 3.839, 4.886], [10.607, 4.944, 6.591], [5.851, 9.106, 1.982]], "O": [[2.15, 5.918, 1.064], [2.393, 11.297, 0.663], [5.845, 8.018, 8.938], [3.796, 3.56, 9.178], [8.936, 0.432, 1.08], [1.474, 2.059, 9.366], [4.356, 5.155, 2.759], [4.798, 10.329, 1.009], [5.369, 9.315, 6.46], [0.049, 4.664, 5.201], [9.222, 5.544, 5.365], [2.531, 3.06, 6.846], [8.978, 6.92, 1.869], [1.554, 8.051, 9.579], [5.43, 2.749, 3.146], [7.877, 0.789, 6.335], [6.251, 4.946, 9.785], [3.299, 9.437, 10.892], [1.927, 6.229, 4.391], [6.983, 11.758, 11.107], [1.546, 10.713, 9.378], [7.586, 2.977, 8.671], [4.974, 2.037, 6.733], [9.103, 11.451, 4.162], [6.369, 8.165, 0.078], [1.912, 2.103, 1.377], [11.293, 6.247, 3.223], [0.435, 3.842, 11.44], [3.573, 3.961, 0.32], [1.905, 5.569, 7.261], [6.509, 0.513, 4.166], [1.408, 8.0, 6.997], [10.773, 5.399, 0.834], [1.092, 4.237, 2.766], [8.573, 2.076, 3.936], [7.34, 10.264, 1.594], [9.67, 4.096, 10.632], [9.73, 3.203, 6.093], [6.402, 5.492, 0.874], [3.599, 9.329, 8.341], [11.723, 3.946, 7.969], [0.102, 0.575, 11.69], [4.515, 6.138, 11.054], [3.416, 8.392, 4.974], [4.254, 0.422, 2.874], [8.067, 6.463, 10.267], [1.845, 5.178, 9.604], [6.687, 4.861, 3.88], [4.203, 7.036, 7.141], [5.687, 2.33, 10.86], [6.106, 0.742, 8.78], [11.3, 1.578, 2.511], [11.35, 6.086, 10.096], [11.333, 10.885, 2.076], [6.448, 0.984, 1.562], [9.046, 4.688, 2.854], [3.674, 10.996, 5.153], [10.856, 0.475, 8.975], [7.077, 3.375, 6.016], [3.156, 1.724, 4.802], [11.152, 6.556, 7.426], [4.353, 0.071, 10.738], [5.381, 9.645, 3.725], [9.022, 5.155, 7.974], [6.631, 7.534, 2.885], [4.343, 4.071, 5.156], [4.262, 7.83, 1.672], [1.766, 11.804, 3.356]], "Si": [[0.684, 5.362, 3.884], [3.765, 2.726, 5.895], [5.665, 1.174, 2.942], [3.174, 0.287, 4.078], [5.173, 4.202, 3.774], [7.416, 11.715, 0.848], [3.712, 10.752, 11.723], [11.005, 4.909, 11.133], [8.023, 0.726, 4.71], [4.803, 8.425, 7.727], [2.469, 9.391, 9.493], [10.111, 5.809, 2.228], [5.779, 0.758, 10.364], [4.483, 9.586, 5.098]]}}, "run_times": ["melt and quench on the learned potential PET-MAD-S 1.6 (with VASP's single points, to correct its pressure), 6 runs (98 to 102 atoms): 6,910 to 10,457 s each on 4 vCPUs (AMD EPYC, Intel Xeon).", "r²SCAN+rVV10 relaxation in VASP, 6 runs (98 to 102 atoms): 348 to 1,900 s each on 16 vCPUs (AMD EPYC).", "r²SCAN response to a field in VASP, 4 runs (98 to 102 atoms): 1,791 to 2,999 s each on 16 vCPUs (AMD EPYC, Intel Xeon).", "r²SCAN response to a field in VASP (again, by damped steps, as the Born charges had missed their sum rule), 2 runs (98 atoms): 3,100 to 5,458 s each on 16 vCPUs (AMD EPYC).", "r²SCAN+rVV10 force constants in VASP, 4 runs (98 to 102 atoms): 551 to 763 s each on 16 vCPUs (AMD EPYC).", "r²SCAN+rVV10 elastic constants in VASP, 6 runs (98 to 102 atoms): 782 to 1,632 s each on 16 vCPUs (AMD EPYC, Intel Xeon).", "HSE06 levels in VASP, 4 runs (98 to 102 atoms): 218 to 357 s each on 16 vCPUs (AMD EPYC, Intel Xeon).", "r²SCAN optical spectrum in VASP, 4 runs (98 to 102 atoms): 729 to 1,214 s each on 16 vCPUs (AMD EPYC, Intel Xeon)."]}